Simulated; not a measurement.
{"formula": "NbMnB3", "space_group": "Cmcm", "property": "altermagnetism and spin splitting", "method": {"name": "r²SCAN", "program": "dft", "known_error": "Its classing of a given order agreed with a second analysis for all 137 antiferromagnets in our tests, so it is as sure as the calculated order and structure."}, "notes": ["The remaining notes are on the crystal's structure and ground state.", "r²SCAN can give a metal moments that are too large, or that the real one lacks, and can choose the wrong order."], "values": {"is_altermagnet": false, "largest_spin_moment_within_a_sphere_μB": 2.31}, "structure": {"cell": {"a": 3.209, "b": 18.317, "c": 3.054}, "sites": [["Nb", "4c", 0, 0.0738, 0.25], ["Mn", "4c", 0, 0.7941, 0.25], ["B", "4c", 0, 0.3747, 0.25], ["B", "4c", 0, 0.4752, 0.25], ["B", "4c", 0, 0.677, 0.25]], "relaxed_in": "r²SCAN", "starting_structure": "a calculated one from the Open Quantum Materials Database"}, "ground_state": {"method": "r²SCAN", "program": "dft", "energy_above_hull_meV_per_atom": 3, "magnetic_order": "antiferromagnetic"}, "notes_on_the_results": {"notes": ["In the calculated order, spins are parallel out to 7.11 Å, and opposed in all of the Mn–Mn pairs at 7.70 Å and in none at 7.97 Å. The real crystal's pattern can be another.", "It isn't an altermagnet, since a translation takes one spin's atoms to the other's, which makes the two spins' bands the same at every k-point. None of the orders that were searched is one."]}}